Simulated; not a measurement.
{"formula": "RbBa2V2F11", "space_group": "I4/mmm", "property": "band gap", "method": {"name": "HSE06, without phonons or spin–orbit coupling", "program": "dft", "known_error": "In our tests on 44 magnetic insulators of 3d metals, HSE06 missed the measured gap, mostly an edge of absorption, by 0.7 eV on average, and was usually too wide."}, "notes": ["Excitations within a partly filled d shell can absorb light far below this gap.", "Coordinates of k are in the reciprocal axes of the conventional cell.", "The remaining notes are on the crystal's structure and ground state.", "r²SCAN+U can choose the wrong magnetic order, or give one to a crystal that really has none."], "values": {"band_gap_eV": 3.56, "gap_type": "direct", "valence_top_at": "zone-boundary point k = (0, 0, 1)", "conduction_bottom_at": "zone-boundary point k = (0, 0, 1)", "least_direct_gap_eV": 3.56, "sizes_of_the_largest_moments_within_atomic_spheres_μB": {"V": 1.52}}, "structure": {"cell": {"a": 5.852, "c": 15.851}, "sites": [["Rb", "2a", 0, 0, 0], ["Ba", "4d", 0, 0.5, 0.25], ["V", "4e", 0, 0, 0.3772], ["F", "2b", 0, 0, 0.5], ["F", "4e", 0, 0, 0.2519], ["F", "16m", 0.2312, 0.2312, 0.3681]], "relaxed_in": "r²SCAN+U (U = 1 eV on V)", "starting_structure": "a calculated one, made by putting other elements into a structure from the Materials Project or the Crystallography Open Database and relaxing it with the learned potential PET-OMat"}, "ground_state": {"method": "r²SCAN+U", "program": "dft", "energy_above_hull_meV_per_atom": 17, "band_gap_eV": 1.81, "magnetic_order": "antiferromagnetic"}, "run_times": {"this_property": ["HSE06 single point with band energies (16 atoms, 32 k-points, bands at 2 k-points, spin-polarised): 53 s on 16 vCPUs (AMD EPYC)."]}}